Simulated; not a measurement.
{"step": "Si3H8* → SiH3SiH2* + SiH3*", "covered_by": "CO*, 10 in the cell, or 8.6 a nm²", "face": "NiSi(111)", "about": "Part of a network of reactions for the thermal atomic layer deposition of NiSi on itself. The slab was cut from the crystal at rev-vdW-DF2's lattice (a = 5.156, b = 3.364, c = 5.600 Å), and is 8.2 Å thick, with its lowest 57% of atoms held and Ni and Si outermost. In rev-vdW-DF2 it had the lowest surface energy, by only 1 to 3%, of 39 endings of 9 low-index faces that aren't polar, each in its smallest cell, at chemical potentials midway between those of the film's equilibria with its two neighbouring solids. In rev-vdW-DF2's tests of this slab with Cl, CO and an adatom, a finer k-mesh than the energies' moved an energy of adsorption by up to 0.01 eV (0.8%), a wider cell (where the site was the same) by 0.009 eV (0.7%), and more held layers by 0.03 eV (2.3%), where the percentages are of those energies' mean size.", "method": "Plane-wave PAW DFT in our DFT code. rev-vdW-DF2 made the structures and vibrations, from starts that learned potentials proposed, and r²SCAN+rVV10, optB88-vdW and RPBE are single points on those structures. optB88-vdW is close kin to rev-vdW-DF2, so their agreement shows little. RPBE has no dispersion, so it binds large fragments too weakly, to the slab and to each other. A star marks what is adsorbed. Energies are electronic, with no zero-point energy unless they say so. PET-MAD ran with D3 dispersion. The slab is Ni42Si48, with its lowest 51 atoms held, in a cell of 1.16 nm² by 30 Å, with a dipole correction. Its k-mesh is 2×2 shifted for structures and 3×3 shifted for energies, which are extrapolated from a Gaussian smearing of 0.2 eV. Each energy had a search for lower electronic states. rev-vdW-DF2's also tested for a magnet, and the other methods have spin only where it found one. In a bond or a structure the slab's atoms are marked (s) and the layer's (l), and z is from the slab's highest atom under the layer alone. Atoms count as bonded within 1.22 times the sum of their covalent radii plus 0.1 Å, and hollows of different stacking aren't told apart. Wavenumbers are with the slab held still, so by the reduced mass the stretch of a bond to one of its atoms is too low, by up to about half where that atom is much the lighter. The layer is held still too, so the stretch of a heavy atom's bond to one of its light atoms can be several times too low. The layer's copies are spectators, and whatever the equation names is added to them. Every structure has that same count, which stay whole on the slab but are arranged anew, and its energy is taken against the layer alone, as its own search arranged it, which needn't be the lowest way. What is added can squeeze the spectators into the rest of a small cell, which can cost more than on a wide face at this coverage. Only a metal atom that is added, bare or in a complex, may bond to spectators, and not if one of its ligands is their like. Any other bond to one counts as another species, and so as another step. Whether such a layer would form, or last at a process's temperature, isn't tested here. Each reactant and product is at its lowest found, in a cell of its own with the whole layer. But Si3H8* was sought by landing the free molecule, so a lower form may lie behind a barrier. A path may pass through such a form, and the values still count from the given one.", "the_layer_alone_in_rev-vdW-DF2": {"copies_by_their_bonds": {"C to 1 Ni": 6, "C to 2 Si": 2, "C to 1 Ni and 3 Si; O to 1 Si": 2}, "it_rebuilds_the_face": "It moves atoms of the slab by up to about 0.8 Å."}, "search": "The learned potential PET-MAD began 36 scans and 80 guesses with the bonds half made, tried tops in 112 further arrangements of the spectators, and refined the lowest. DFT tried 3 of its lowest paths, and a lower one may exist. Moves between sites, of the spectators too, are taken to be faster than the step.", "known_errors": ["Against 15 barriers of small molecules on Ru, Rh, Ir and NiAl, derived from measurements (three are those of functionals that match molecular beams, one of them RPBE), the mean absolute error was 0.41 eV (46% of the mean size) in rev-vdW-DF2, 0.50 (55%) in r²SCAN+rVV10, 0.35 (39%) in optB88-vdW and 0.16 (18%) in RPBE. On average rev-vdW-DF2 put the 7 from the gas 0.56 eV (77%) too low, the 5 splittings on the surface 0.29 eV (31%) too low and the 3 recombinations 0.28 eV (22%) too high. In rev-vdW-DF2, 29 differences between them of over 0.2 eV (0.87 on average) were 58% off, and 86% had the right sign. So rev-vdW-DF2 missed our pass mark (0.2 eV and 25%, with differences under 50% off and 85% right in sign). RPBE met it. Trends between faces are barely tested. No measured case had a halogen, a precursor or a large ligand, or was on Mo or a silicide.", "That check is of clean faces. Among spectators only two values were checked, water's binding among O on Ru and CO's barrier to burning among O on Rh (with 0.44 of a layer, against the measured 0.5), and the mean absolute error was 0.18 eV (20% of the mean size) in rev-vdW-DF2, 0.33 (37%) in r²SCAN+rVV10, 0.18 (21%) in optB88-vdW and 0.27 (30%) in RPBE. These are too few for a pass.", "A lower arrangement may exist. A fragment that is no step's reactant has seldom had such a start.", "Of 161 random states and tops on covered faces, a search twice as long from another seed found one lower by over 0.1 eV for 29 (18%), by 1.12 eV at most, and only a higher one for 25. It found one for 1 of the 2 that had none.", "In 14 random cases with no spin in the narrower cells, VASP's r²SCAN+rVV10 gave the saddles' heights over their two ends within 0.008 eV of this program's on average (1.0% of their mean size), and 0.04 eV at worst."], "outcome": "The top is a saddle that was converged on DFT's forces, with a negative curvature along its mode. DFT relaxations from its two sides gave the structures before and after it. Those could stop at 0.05 eV/Å, so either may be a shelf and no true minimum.", "top_above_the_reactants_eV": {"covered": {"rev-vdW-DF2": 3.37, "r²SCAN+rVV10": 3.57, "optB88-vdW": 3.45, "RPBE": 4.29, "range": "0.92 eV, 25% of their mean size (0.20 eV without RPBE)"}, "clean": {"rev-vdW-DF2": 0.53, "r²SCAN+rVV10": 0.39, "optB88-vdW": 0.81, "RPBE": 0.87}}, "top_above_the_free_molecule_eV": {"covered": {"rev-vdW-DF2": 2.93, "r²SCAN+rVV10": 3.12, "optB88-vdW": 2.83, "RPBE": 4.64, "range": "1.81 eV, 54% of their mean size (0.29 eV without RPBE)", "signs": "agree"}, "clean": {"rev-vdW-DF2": -0.07, "r²SCAN+rVV10": -0.25, "optB88-vdW": 0.14, "RPBE": 1.15}}, "top_above_the_products_eV": {"covered": {"r²SCAN+rVV10": 3.35, "optB88-vdW": 3.3, "RPBE": 3.46}, "clean": {"rev-vdW-DF2": 1.95, "r²SCAN+rVV10": 1.98, "optB88-vdW": 2.23, "RPBE": 2.26}}, "reaction_energy_eV": {"covered": {"r²SCAN+rVV10": 0.23, "optB88-vdW": 0.15, "RPBE": 0.83, "signs": "agree"}, "clean": {"rev-vdW-DF2": -1.43, "r²SCAN+rVV10": -1.6, "optB88-vdW": -1.42, "RPBE": -1.39}}, "rise_of_the_top_from_the_clean_face_eV": {"rev-vdW-DF2": 3.0, "r²SCAN+rVV10": 3.37, "optB88-vdW": 2.69, "RPBE": 3.49, "range": "0.80 eV, 25% of their mean size (0.68 eV without RPBE)", "signs": "agree"}, "rates": {"about": "By transition-state theory, at kT/h over the highest in free energy of the top and the two sides, with no tunnelling, diffusion or count of equivalent paths. Where two fragments meet, a constant is per site, and is to be multiplied by both coverages. The adsorbate's atoms vibrate harmonically on a rigid slab, with imaginary modes and those under 50 cm⁻¹ raised to that, which understates the entropy of what is loosely bound. They leave out the layer's own vibrations and the entropy of its arrangements.", "°C": [200, 300, 400], "forward": {"rev-vdW-DF2_zero_point_change_to_the_top_eV": -0.06, "rev-vdW-DF2_prefactor_over_the_top_at_300_°C_per_s": "1.5e+11", "log10_rate_constant_per_s": {"rev-vdW-DF2": [-24.1, -18.0, -13.7], "r²SCAN+rVV10": [-26.3, -19.7, -15.1], "optB88-vdW": [-25.0, -18.7, -14.2], "RPBE": [-34.0, -26.1, -20.6], "range": [9.9, 8.1, 6.9], "range_without_RPBE": [2.2, 1.7, 1.4]}}, "backward": {"rev-vdW-DF2_zero_point_change_to_the_top_eV": -0.1, "rev-vdW-DF2_prefactor_over_the_top_at_300_°C_per_s": "8.8e+12", "log10_rate_constant_per_s": {"rev-vdW-DF2": [-20.8, -14.8, -10.7], "r²SCAN+rVV10": [-21.7, -15.6, -11.4], "optB88-vdW": [-21.2, -15.3, -11.0], "RPBE": [-22.9, -16.6, -12.2], "range": [2.1, 1.8, 1.5], "range_without_RPBE": [0.9, 0.8, 0.7]}}, "from_the_gas": {"about": "Of an ideal gas that is trapped at every collision, and then either leaves or takes this step, on 15 sites a nm². It assumes a free way to where the path begins, which may be a ready hole in the layer, so the real chance may be orders of magnitude lower.", "collisions_per_site_and_s_at_10_Pa": [8400.0, 7600.0, 7000.0], "log10_chance_per_collision_if_the_way_in_is_free": {"rev-vdW-DF2": [-36.7, -31.2, -27.2], "r²SCAN+rVV10": [-38.8, -32.9, -28.7], "optB88-vdW": [-35.6, -30.3, -26.5], "RPBE": [-54.9, -46.2, -40.1], "range": [19.3, 15.9, 13.6], "range_without_RPBE": [3.2, 2.6, 2.2]}}}, "in_rev-vdW-DF2": {"apart": {"Si3H8*": "it lies clear of the slab", "SiH3SiH2*": "Si to 1 Si", "SiH3*": "Si to 1 Si"}, "along_the_path": {"before": {"eV_against_the_top_on_the_structures_mesh": -2.82, "parting_Si5–Si8_Å": 2.33, "bonded": "it lies clear of the slab"}, "top": {"eV_against_the_top_on_the_structures_mesh": 0.0, "parting_Si5–Si8_Å": 3.2, "bonded": "Si to 1 Si; H to 1 Si; Si to 1 Ni and 1 Si"}, "after": {"eV_against_the_top_on_the_structures_mesh": -1.03, "parting_Si5–Si8_Å": 3.94, "bonded": "Si to 1 Si; Si to 1 Ni and 1 Si"}}, "at_the_top": {"bonds_to_the_slab_Å": {"Si5–Si(s)": [2.46], "H6–Si(s)": [1.81], "Si8–Ni(s)": [2.45], "Si8–Si(s)": [2.77]}, "own_bonds_Å": {"Si1–H2": 1.49, "Si1–H3": 1.5, "Si1–H4": 1.49, "Si1–Si5": 2.37, "Si5–H6": 1.6, "Si5–H7": 1.5, "Si8–H9": 1.5, "Si8–H10": 1.49, "Si8–H11": 1.54}, "bader_charge_e": -0.05, "bader_charges_e": {"Si1": 2.07, "Si5": 0.89, "Si8": 2.02}, "work_function_eV": {"the_layer_alone": 5.61, "with_it": 5.29}, "wavenumbers_cm-1": "92i 54 60 90 112 134 168 184 206 346 370 409 461 479 556 624 659 671 698 829 835 901 912 915 932 1682 1690 2103 2131 2144 2159 2167 2188", "to_the_nearest_spectators_Å": ["H6–C(l) 2.24", "H7–O(l) 2.59", "Si8–C(l) 2.61"]}}, "notes": ["In RPBE the reactant lies above the free molecule at this structure, so barriers and rates from that state mean little there."], "doubts": ["Some of these results are doubtful; see the notes after them."], "notes_on_the_results": {"doubts": ["Si3H8*, with the layer, moves an atom of the slab by about 0.89 Å, so it doesn't simply lie on the face as that was cut.", "In rev-vdW-DF2 3 of 5 starts of Si3H8* on the clean face didn't stay as they were. The lowest of those became SiH3SiH2SiH2* + H*, 0.87 eV below the given state, which may be short-lived.", "SiH3SiH2*, with the layer, moves an atom of the slab by about 1.03 Å, so it doesn't simply lie on the face as that was cut.", "SiH3*, with the layer, moves an atom of the slab by about 0.78 Å, so it doesn't simply lie on the face as that was cut.", "The top, with the layer, moves an atom of the slab by about 1.33 Å, so it doesn't simply lie on the face as that was cut."]}, "run_times": ["a search for a fragment's layers with the learned potential PET-MAD (132 atoms): 4,384 s on 16 vCPUs (AMD EPYC).", "anneals by molecular dynamics, and relaxations with a learned potential, and not DFT (110 atoms): 133 s on one shared H100.", "relaxations with a learned potential, and not DFT (110 atoms): 2 s on one shared H100.", "rev-vdW-DF2 relaxation of a slab in our DFT code, 5 runs (110 atoms): 96 to 243 s each on 16 vCPUs (AMD EPYC).", "rev-vdW-DF2 single point on a slab in our DFT code, with a search for lower electronic states, 4 runs (110 to 121 atoms): 32 to 510 s each on 16 vCPUs (AMD EPYC, Intel Xeon).", "a search for a fragment's poses with the learned potential PET-MAD (101 atoms): 1,032 s on 16 vCPUs (AMD EPYC).", "a search for a step's saddles with the learned potential PET-MAD, 2 runs (101 to 121 atoms): 4,690 to 4,802 s each on 16 vCPUs (AMD EPYC).", "a search for a fragment's poses among spectators with the learned potential PET-MAD (121 atoms): 2,109 s on 16 vCPUs (AMD EPYC).", "rev-vdW-DF2 search for a saddle and its ends in our DFT code, with the learned potential PET-MAD choosing the steps (121 atoms): 2,636 s on 16 vCPUs (Intel Xeon).", "r²SCAN+rVV10 single point on a slab in our DFT code, with a search for lower electronic states, 2 runs (110 to 121 atoms): 218 to 267 s each on 16 vCPUs (AMD EPYC, Intel Xeon).", "optB88-vdW single point on a slab in our DFT code, with a search for lower electronic states, 2 runs (110 to 121 atoms): 63 s each on 16 vCPUs (AMD EPYC).", "RPBE single point on a slab in our DFT code, with a search for lower electronic states, 2 runs (110 to 121 atoms): 50 to 139 s each on 16 vCPUs (AMD EPYC, Intel Xeon).", "rev-vdW-DF2 force constants of an adsorbate by finite differences in our DFT code, 2 runs (121 atoms): 918 to 1,616 s each on 16 vCPUs (Intel Xeon)."]}